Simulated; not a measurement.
{"formula": "AgPbBiF6", "space_group": "P-31c", "property": "refractive index and optical absorption", "method": {"name": "r²SCAN by independent particles, moved to HSE06's gap, without excitons, local fields, phonons or spin–orbit coupling", "program": "dft", "known_error": "In our tests on 54 crystals with direct gaps over 1.2 eV, it missed the refractive index measured below the gap by 3% on average, while Abbe numbers were about a quarter too high, and absorption near the edge was often only half the measured."}, "notes": ["If p, d or f levels of Pb and Bi form a band edge, spin–orbit coupling mixes them, which can brighten a weak or forbidden transition, though not one that parity forbids.", "The onsets share the error of HSE06's gap. In our tests on ten halides of Tl or Pb, HSE06 without spin–orbit coupling missed the measured gap by 0.3 eV on average, either way.", "In our tests on five halides of Tl or Pb, HSE06's gap with the coupling was 0.4 to 1.0 eV narrower than the measured one.", "The remaining notes are on the crystal's structure and ground state.", "r²SCAN puts Cu's and Ag's filled d levels too high, so such a compound's gap is typically 1 to 2 eV too narrow, and can close.", "With spin–orbit coupling a gap in r²SCAN is usually too narrow, so it needn't be nearer the real one than the gap without."], "caution": "Some of these results are doubtful; see the notes after them.", "values": {"refractive_index_at_long_wavelengths": 1.7, "electronic_permittivity": 2.88, "refractive_index_at_589_nm": 1.73, "refractive_index_at_589_nm_by_polarisation": {"across c": 1.74, "along c": 1.71}, "birefringence_at_long_wavelengths": 0.031, "birefringence_at_589_nm": 0.032, "abbe_number": 34, "onset_of_direct_absorption_at_1_per_μm_eV": 5.18, "onset_above_band_gap_eV": 0.6, "onset_of_direct_absorption_at_10_per_μm_eV": 5.75, "direct_absorption_at_589_nm_per_μm": 0, "efficiency_of_an_ideal_solar_cell_0.5_μm_thick_by_direct_absorption_percent": 0.0}, "structure": {"cell": {"a": 6.127, "c": 10.254}, "sites": [["Ag", "2c", "1/3", "2/3", 0.25], ["Pb", "2b", 0, 0, 0], ["Bi", "2d", "2/3", "1/3", 0.25], ["F", "12i", 0.0241, 0.3481, 0.6321]], "relaxed_in": "r²SCAN", "starting_structure": "a calculated one from the Alexandria database"}, "ground_state": {"method": "r²SCAN", "program": "dft", "energy_above_hull_meV_per_atom": 102, "magnetic_order": "none"}, "notes_on_the_results": {"notes": ["Every transition is moved up by 1.33 eV, which makes the least direct gap 5.04 eV, as in HSE06. The band gap in HSE06 is 4.58 eV, and without phonons nothing is absorbed between the two.", "The transition across r²SCAN's least direct gap, at M, is weak: its Kane energy 2|p|²/m is 0.07 eV, as a mean over polarisations (0.08 across c and 0.04 along c). The first transition at that point whose mean Kane energy is 1 eV or more lies 1.40 eV higher.", "The polarisations' onsets lie close together: their spread, from where one reaches 1 per μm to where all do, is 0.02 eV.", "Up to 12 eV, the mean ε₂, smoothed by 0.1 eV, has peaks of 3.8 at 7.2 eV and 3.4 at 9.4 eV.", "Spin–orbit coupling, which is left out, narrows the least direct gap by 0.98 eV, and may move the onsets by as much."]}, "run_times": {"this_property": ["HSE06 single point with band energies (18 atoms, 18 k-points, bands at 3 k-points): 42 s on 16 vCPUs (Intel Xeon).", "r²SCAN single point with independent-particle optics (18 atoms, 75 k-points, 156 bands, k·p interpolation between the k-points): 71 s on 4 vCPUs (Intel Xeon).", "r²SCAN single point with independent-particle optics (18 atoms, 75 k-points, 1 k-point for the optics, 36 empty bands): 24 s on 4 vCPUs (Intel Xeon).", "Together these used 18 vCPU-minutes."]}}